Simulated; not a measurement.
{"formula": "CaAg2Al", "space_group": "Pnma", "property": "orbital make-up of the electronic states", "method": {"name": "r²SCAN, with Löwdin's projections of the states", "program": "our DFT code", "known_error": "In our tests on 61 crystals, our DFT code and VASP agreed within 0.05 eV on a centre and 1 point on a share nine times in ten, but another choice of orbitals often changes a share by 10 to 60% of itself, and typically moves a centre by 0.1 eV, or by 0.3 for an early metal's d and 0.7 for a metal's p."}, "notes": ["Our DFT code projects the states on free atoms' orbitals, made orthogonal by Löwdin's method, and our own script averages over energy, so counts and shares are approximate.", "A shell's centre is the mean energy of the middle 80% of its filled states, over all its element's atoms, and its marks are the means around their 10% and 90% points. Its count includes its share of the bonds, so a formally empty shell has one too.", "Energies are from the Fermi level, and states are counted down to −12 eV, or −17 for Al 3p. A shell may have gaps between its marks, so its centre is a mean and needn't be a level. Weight in a distant band can pull a mark far out, and the centre too.", "Densities of states are of both spins, and are converged to about 5%, except beside narrow peaks and in dips. Those at the Fermi level are averaged over about 0.1 eV, so beside a steep edge they take in its tail.", "The rest of the states lies in shells that aren't named, such as most elements' outer s, or in no orbital, as between the atoms. Most metals' empty p shells aren't projected on, so their neighbours' counts and shares take in part of that weight.", "The empty d shell of Ca is projected on for the shares, and not for the counts.", "The d shell of Ca is wide enough to take in part of the neighbours' states, so its weight at the Fermi level can be too high."], "structure": {"cell": {"a": 7.741, "b": 7.239, "c": 6.012}, "sites": [["Ca", "4c", 0.0281, 0.25, 0.1474], ["Ag", "8d", 0.1748, 0.054, 0.5847], ["Al", "4c", 0.3735, 0.25, 0.85]], "relaxed_in": "r²SCAN", "starting_structure": "a calculated one from the Alexandria database"}, "values": {"filled_shells": {"Ag 4d": {"electrons_per_atom": 9.8, "centre_eV": -5.33, "lower_mark_eV": -6.1, "upper_mark_eV": -4.5}, "Al 3p": {"electrons_per_atom": 3.0, "centre_eV": -2.41, "lower_mark_eV": -5.9, "upper_mark_eV": -0.4}}, "states_at_the_fermi_level_per_eV_per_atom": 0.32, "mean_states_per_eV_per_atom_in_ranges_from_the_fermi_level": {"−1.5 to 0 eV": 0.38, "−0.3 to 0 eV": 0.31, "0 to 0.3 eV": 0.3, "0 to 1.5 eV": 0.41}, "shares_at_the_fermi_level_percent": {"Al 3p": 42, "Ca 3d": 25, "Ag 4d": 7, "the rest": 26}, "states_at_the_fermi_level_per_eV_per_atom_of_its_element": {"Ca 3d": 0.32, "Ag 4d": 0.044, "Al 3p": 0.55}}, "ground_state": {"method": "r²SCAN", "program": "our DFT code", "energy_above_hull_meV_per_atom": 6, "magnetic_order": "none"}, "notes_on_the_results": {"notes": ["Within 1.5 eV of the Fermi level the density of states, per eV and atom and averaged over about 0.1 eV, is highest (0.48) at +1.10 eV. Within 1.5 eV of the Fermi level it is lowest (0.29) at +0.15 eV."]}, "run_times": {"this_property": ["Our DFT code, r²SCAN single point with density of states, 2 runs (16 atoms, 150 k-points, 891-point k-mesh for the density of states): 29 to 38 s each on 16 vCPUs (AMD EPYC).", "Of these, the runs added for the analysis of the shells (methods run: r²SCAN) used 7.7 vCPU-minutes.", "Of these, the runs added for the analysis of the Fermi level (methods run: r²SCAN) used 10 vCPU-minutes.", "A calculation may also rest on runs that weren't added for it."]}}